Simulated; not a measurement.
{"formula": "Cs3Pu2HfTe6", "space_group": "C2/m", "property": "Bader charges", "method": {"name": "r²SCAN+rVV10, with Bader's analysis of the density", "program": "our DFT code", "known_error": "In our tests on over 100 crystals, our DFT code's and VASP's mean charges of an element differed by 0.01 e in the median, and by about 0.3 e at most, in perchlorates, where our DFT code's match a calculation with all the electrons."}, "notes": ["A Bader charge is not an oxidation state: in a salt it's usually smaller, and in an alloy it also counts how the atoms share the space.", "Our own script averages the atoms' charges, and gives any maximum of the density on a bond between two like atoms of a non-metal or metalloid to those atoms.", "Electrons between the atoms, as in an electride, count as an atom's unless the density has a maximum there.", "The values leave out spin–orbit coupling.", "The remaining notes are on the crystal's structure and ground state.", "A partly filled 5f shell has several states in r²SCAN, and a calculation can end in one that is up to 0.1 eV per atom above the lowest, with another gap and another ranking of the magnetic orders. In our tests, r²SCAN's volumes for metals with moments on plutonium ran from 6% too small to 10% too large.", "The ground state's moments on plutonium are the spins alone, without the orbital moments that spin–orbit coupling brings. The real moments on plutonium, and their order, may be quite different, and in many such metals they vanish.", "r²SCAN+rVV10 can give a metal moments that are too large, or that the real one lacks, and can choose the wrong order."], "caution": "The crystal's structure or ground state is in some doubt; see the notes after the results.", "structure": {"cell": {"a": 7.805, "b": 13.604, "c": 9.18, "beta": 106.59}, "sites": [["Cs", "2a", 0, 0, 0], ["Cs", "4g", 0, 0.3239, 0], ["Pu", "4h", 0, 0.1651, 0.5], ["Hf", "2d", 0, 0.5, 0.5], ["Te", "4i", 0.2555, 0, 0.6935], ["Te", "8j", 0.217, 0.3455, 0.6885]], "relaxed_in": "r²SCAN+rVV10", "starting_structure": "a calculated one from the Alexandria database"}, "values": {"mean_charges_e": {"Cs": 0.75, "Pu": 1.52, "Hf": 1.88, "Te": -1.19}, "mean_basin_volumes_Å3": {"Cs": 40.0, "Pu": 24.4, "Hf": 15.8, "Te": 47.1}}, "ground_state": {"method": "r²SCAN+rVV10", "program": "our DFT code", "energy_above_hull_meV_per_atom": 17, "magnetic_order": "antiferromagnetic", "kind_of_order_is_decided_in_this_method": false}, "notes_on_the_results": {"notes": ["The remaining notes are on the crystal's structure and ground state.", "The magnetic order is undecided, since a further order might lie lower by a rougher run, and the search that included it couldn't be completed.", "The ground state's Fermi level lies about 0.1 eV above a gap of about 0.4 eV, with 2 electrons between them for every 24 atoms. DFT can miss strong correlation in the 5f bands of plutonium, so the real states at the Fermi level may be quite different."]}, "run_times": {"this_property": ["Our DFT code, r²SCAN+rVV10 single point with Bader charges, with its SCF unconverged (24 atoms, 96 k-points, spin-polarised): 15 min on 16 vCPUs (AMD EPYC).", "Our DFT code, r²SCAN+rVV10 single point with Bader charges (24 atoms, 96 k-points, spin-polarised): 55 min on 32 vCPUs (Intel Xeon).", "Together these used 33 vCPU-hours."]}}